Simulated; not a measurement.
{"formula": "NaCuCrS3", "space_group": "P2_1/m", "property": "orbital make-up of the electronic states", "method": {"name": "r²SCAN, with Löwdin's projections of the states", "program": "our DFT code", "known_error": "In our tests on 61 crystals, our DFT code and VASP agreed within 0.05 eV on a centre and 1 point on a share nine times in ten, but another choice of orbitals often changes a share by 10 to 60% of itself, and typically moves a centre by 0.1 eV, or by 0.3 for an early metal's d and 0.7 for a metal's p."}, "notes": ["Our DFT code projects the states on free atoms' orbitals, made orthogonal by Löwdin's method, and our own script averages over energy, so counts and shares are approximate.", "A shell's centre is the mean energy of the middle 80% of its filled states, over all its element's atoms, and its marks are the means around their 10% and 90% points. Its count includes its share of the bonds, so a formally empty shell has one too.", "Energies are from the Fermi level, and states are counted down to −12 eV, or −17 for Cr 3d and S 3p. A shell may have gaps between its marks, so its centre is a mean and needn't be a level. Weight in a distant band can pull a mark far out, and the centre too.", "Densities of states are of both spins, and are converged to about 5%, except beside narrow peaks and in dips. Those at the Fermi level are averaged over about 0.1 eV, so beside a steep edge they take in its tail.", "The rest of the states lies in shells that aren't named, such as most elements' outer s, or in no orbital, as between the atoms. Most metals' empty p shells aren't projected on, so their neighbours' counts and shares take in part of that weight.", "The remaining notes are on the crystal's structure and ground state.", "Without a U, r²SCAN can turn an insulating sulfide or selenide with moments into a metal, as r²SCAN did GaV₄S₈ in our tests, though most such metals had no gap in HSE06 either.", "r²SCAN can give a metal moments that are too large, or that the real one lacks, and can choose the wrong order."], "caution": "The crystal's structure or ground state is in some doubt; see the notes after the results.", "values": {"filled_shells": {"Cu 3d": {"electrons_per_atom": 9.6, "centre_eV": -2.79, "lower_mark_eV": -4.5, "upper_mark_eV": -0.9}, "Cr 3d": {"electrons_per_atom": 4.7, "centre_eV": -2.17, "lower_mark_eV": -5.4, "upper_mark_eV": -0.7}, "S 3p": {"electrons_per_atom": 4.8, "centre_eV": -2.96, "lower_mark_eV": -5.1, "upper_mark_eV": -0.7}}, "states_at_the_fermi_level_per_eV_per_atom": 0.32, "mean_states_per_eV_per_atom_in_ranges_from_the_fermi_level": {"−1.5 to 0 eV": 0.8, "−0.3 to 0 eV": 0.44, "0 to 0.3 eV": 0.26, "0 to 1.5 eV": 0.11}, "shares_at_the_fermi_level_percent": {"S 3p": 59, "Cu 3d": 22, "Cr 3d": 16, "the rest": 4}, "states_at_the_fermi_level_per_eV_per_atom_of_its_element": {"Cu 3d": 0.42, "Cr 3d": 0.31, "S 3p": 0.38}}, "structure": {"cell": {"a": 7.592, "b": 3.542, "c": 8.624, "beta": 108.97}, "sites": [["Na", "2e", 0.2151, 0.25, 0.2391], ["Cu", "2e", 0.0846, 0.25, 0.6025], ["Cr", "2e", 0.6766, 0.25, 0.1518], ["S", "2e", 0.1137, 0.25, 0.8674], ["S", "2e", 0.5434, 0.25, 0.8589], ["S", "2e", 0.7616, 0.25, 0.4566]], "relaxed_in": "r²SCAN", "starting_structure": "a calculated one from the Alexandria database"}, "ground_state": {"method": "r²SCAN", "program": "our DFT code", "energy_above_hull_meV_per_atom": 72, "magnetic_order": "ferromagnetic", "kind_of_order_is_decided_in_this_method": false}, "notes_on_the_results": {"notes": ["Within 1.5 eV of the Fermi level the density of states, per eV and atom and averaged over about 0.1 eV, is highest (1.31) at −0.80 eV. It stays above half of that from −2.73 to −0.43 eV, which reaches beyond those 1.5 eV. Within 1.5 eV of the Fermi level it is lowest (0.000) at +1.30 eV.", "The remaining notes are on the crystal's structure and ground state.", "The magnetic order is undecided, since the lowest states are too close to rank with confidence."]}, "run_times": {"this_property": ["Our DFT code, r²SCAN single point with density of states (12 atoms, 250 k-points, 1,368-point k-mesh for the density of states, spin-polarised): 1.8 min on 16 vCPUs (Intel Xeon)."]}}